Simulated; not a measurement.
{"formula": "DyPtSb", "space_group": "F-43m", "property": "point defect", "of": {"defect": "Se on Sb's site"}, "method": {"name": "DD-RSH-CAM supercell at one k-point, with the atoms held where r²SCAN left them after a search in PBEsol, and corrected for its size", "program": "VASP 6.6.1, with our DFT code for the band gap and the permittivities, and pydefect 0.10.1 for the correction", "known_error": "Seventeen donors' levels were 0.19 eV from measured ones on average, but the six deeper than 0.1 eV were 0.4 off and the worst 1.7."}, "notes": ["Only the nearest neighbours are listed, so longer bonds may be left out.", "The remaining notes are on the crystal's structure and ground state.", "Dy is calculated as trivalent, with its 4f electrons held in the core, so their moment and levels are left out. Its PAW file is pslibrary's, regenerated with an added f projector that was set by agreement with VASP.", "The ground state's band edges weren't searched for again with spin–orbit coupling, so its gap with that may be too wide. The ground state's two gaps alone don't show whether spin–orbit coupling has inverted the bands.", "With spin–orbit coupling a gap in r²SCAN is usually too narrow, unless the bands are inverted, so it needn't be nearer the real one than the gap without.", "The ground state's values with spin–orbit coupling are our DFT code's without it, plus the changes that VASP finds in r²SCAN, since our DFT code can't add it with our PAW files that hold 4f electrons in the core."], "caution": "Some of these results are doubtful; see the notes after them.", "values": {"host_band_gap_eV": 0.68}, "structure": {"cell": {"a": 6.568}, "sites": [["Dy", "4a", 0, 0, 0], ["Pt", "4c", 0.25, 0.25, 0.25], ["Sb", "4b", 0.5, 0.5, 0.5]], "relaxed_in": "r²SCAN", "starting_structure": "a calculated one from the Materials Project"}, "ground_state": {"method": "r²SCAN", "program": "our DFT code", "energy_above_hull_meV_per_atom": 0, "magnetic_order_without_4f_moments": "none"}, "notes_on_the_results": {"notes": ["Charges from +1 to −3 were calculated, in a supercell of 48 atoms whose images lie 11.4 Å apart. There, at one mean-value k-point, away from Γ, VASP relaxed 21 defect structures with PBEsol, and then, with r²SCAN, the best at each charge that the defect held. A relaxation stops, often at its first step in the second functional, once it is predicted to gain under 4 meV more in the first or 8 meV in the second, and that gain is counted. One that runs out of steps may have up to 50 meV left. The size correction (after Kumagai and Oba) uses a static permittivity of 19.4. Across a direct gap of only 0.44 eV that permittivity may be too large, and so the correction too small.", "VASP then ran DD-RSH-CAM on three of the defect's structures and on the perfect cell, with the atoms held. Those are the states that were stable in r²SCAN or might become so, and the hybrid hasn't tested any other charge. The valence-band top is the perfect cell's highest level, moved by r²SCAN's step from its k-point to the true top, and the gap of 0.7 eV is DD-RSH-CAM's by our DFT code. These values leave out spin–orbit coupling, which narrows the ground state's gap by 0.24 eV. The 4f electrons of Dy are held in the core, so any band edge, level or trapping that they would bring is left out. DD-RSH-CAM's share of exact exchange falls from 100% at short range to 6% at long range, which is the inverse of the crystal's electronic permittivity, and is half way between at 0.4 Å. Where a band edge is made of d levels whose shell isn't full, DD-RSH-CAM's gap can be far too wide: by 1 to 3 eV in the monoxides from MnO to NiO (Liu et al., 2020, J. Phys.: Condens. Matter 32, 015502). In our tests it is 0.7 eV too wide in TiO₂, whose shell is empty, and in LiCoO₂, whose cobalt has no moment, it is 6.5 eV where HSE06 gives 4.2.", "A carrier is widely spread in the hybrid. In so small a cell its exchange with itself and the size correction then make its level too deep, so that isn't settled.", "A charge of −1 isn't counted, since its last carriers are probably the band's own, which only so small a cell holds near the defect.", "As the Fermi level rises through the gap, the defect's charge seems to go from +1 to −1. (+1/−1) isn't settled, and came out 0.63 eV above the valence-band top and 0.06 eV below the conduction-band bottom. It takes more than one electron at once, but there the charge 0 lies 0.05 eV higher by a hydrogen-like estimate, so near that a negative U isn't shown.", "Counting from the valence-band top, the study from r²SCAN's energies, in HSE06's gap of 0.8 eV, has (+1/0) shallow, under 0.01 eV from the conduction-band bottom by a hydrogen-like model.", "At a charge of +1, it has 4 Pt at 2.97 Å and 6 Dy at 3.24 Å, where Sb had 4 Pt at 2.84 Å and 6 Dy at 3.28 Å. At a charge of −1, it has 4 Pt at 2.89 to 3.37 Å and 6 Dy at 3.03 to 3.41 Å, where Sb had 4 Pt at 2.84 Å and 6 Dy at 3.28 Å, and lies 0.3 Å off the site.", "In DD-RSH-CAM some of the charge is in a band at a charge of 0, so that state is left out.", "At a charge of −1 a carrier has a wide orbital, which in so small a cell gains up to 0.10 eV too much by exchange with itself, so it may be bound that much less.", "At a charge of −1 the extra electrons spread widely from each of the search's usual starting structures that settled in PBEsol, whose conduction band lies too low. So four distorted starting structures were relaxed again at a k-point where that band lies 0.45 eV higher. The lowest structure that kept those electrons localised gave no such state back at the usual k-point, with its atoms held. A DX centre isn't ruled out.", "These further numbers aren't settled. A state at a charge of 0 isn't counted, since some of the charge is in a band. If it is counted, then by DD-RSH-CAM's own states, at +1, 0 and −1, (+1/0) lies 0.15 eV below the conduction-band bottom. The energy of so spread an electron depends on the cell. At its one k-point, the perfect crystal's lowest empty level lies 0.09 eV above the conduction-band bottom, and the electron gains up to 0.10 eV by exchange with itself.", "The remaining notes are on the crystal's structure and ground state.", "Without spin–orbit coupling, a narrow gap in r²SCAN of a compound of Sb, Te, Hg or Tl can be too wide as well as too narrow."]}, "run_times": {"this_property": ["Our DFT code, r²SCAN DFPT permittivity and Born charges with their ground state (3 atoms, 8×8×8 k-mesh, 10×10×10 non-uniform k-mesh for the field's response in a reduced basis): 86 s on 4 vCPUs (AMD EPYC).", "Our DFT code, RPA@r²SCAN dielectric matrix at one q-point with its ground state (3 atoms, 2×2×2 k-mesh, 636 empty bands, 150 eV screening cutoff): 8 s on 4 vCPUs (Intel Xeon).", "Our DFT code, DD-RSH-CAM single point (3 atoms, 6×6×6 k-mesh): 9 s on 16 vCPUs (AMD EPYC).", "Our DFT code, r²SCAN single point (3 atoms, 5×5×5 k-mesh): 4 s on 4 vCPUs (AMD EPYC).", "Our DFT code, HSE06 single point (3 atoms, 6×6×6 k-mesh): 10 s on 16 vCPUs (AMD EPYC).", "Our DFT code, r²SCAN single point with band energies (3 atoms, 7×7×7 k-mesh, bands at 4 k-points): 5 s on 4 vCPUs (AMD EPYC).", "Our DFT code, r²SCAN DFPT Γ-point phonons, permittivity and Born charges with their ground state (3 atoms, 8×8×8 k-mesh, 10×10×10 non-uniform k-mesh for the field's response in a reduced basis): 2.3 min on 4 vCPUs (AMD EPYC).", "pydefect, finite-size charge corrections, 24 runs: 2 to 3 s each on 4 vCPUs (AMD EPYC), summing to 51 s.", "Its runs, timed or not, include those on the perfect crystal, and the semilocal search for the defect's structures."]}}